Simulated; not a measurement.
{"formula": "Y3Fe2Ga9", "space_group": "Immm", "property": "electric field gradients and quadrupole couplings", "method": {"name": "r²SCAN", "program": "dft", "known_error": "In our tests on 74 crystals, none a known magnet or with a U, 83 quadrupole couplings lay typically 10% from the measured ones, but small ones can be far off, and in four salts with nearly degenerate d orbitals Fe's Mössbauer splittings were mostly 1.6 to 3 times too large."}, "notes": ["The gradients are for atoms at rest. Vzz is the tensor's principal value of largest size. A coupling is the size of eQVzz/h, for the isotope's tabulated quadrupole moment Q (Stone, IAEA, INDC(NDS)-0833, 2021). A site's number counts its element's sites in the structure's order.", "The gradients are those of the magnetic state, whose order, uneven filling of the orbitals or slight distortion can give a site a gradient or an asymmetry that the structure's symmetry forbids. Where it makes a site's atoms differ, the largest is given. An NQR line leaves out the hyperfine field of that order, which would split it.", "The remaining notes are on the crystal's structure and ground state.", "r²SCAN puts the magnetic metals Cr, Fe and Co too low in energy beside many of their compounds, so one that has been made can seem unstable, most of all where that element is among its competing phases.", "r²SCAN can give a metal moments that are too large, or that the real one lacks, and can choose the wrong order."], "caution": "Some of these results are doubtful; see the notes after them.", "values": {"sites": {"Y1": {"Vzz_1e21_V_per_m2": 1.11, "asymmetry": 0.65}, "Y2": {"Vzz_1e21_V_per_m2": -3.54, "asymmetry": 0.34}, "Fe": {"Vzz_1e21_V_per_m2": -3.8, "asymmetry": 0.52}, "Ga1": {"Vzz_1e21_V_per_m2": -4.93, "asymmetry": 0.06, "Vzz_axis": "along a", "isotope": "69Ga", "quadrupole_coupling_size_MHz": 20.4, "highest_NQR_line_MHz": 10.2}, "Ga2": {"Vzz_1e21_V_per_m2": 5.6, "asymmetry": 0.34, "Vzz_axis": "at 74° to its shortest bond (to Ga)", "isotope": "69Ga", "quadrupole_coupling_size_MHz": 23.2, "highest_NQR_line_MHz": 11.8}, "Ga3": {"Vzz_1e21_V_per_m2": 3.43, "asymmetry": 0.8, "Vzz_axis": "at 83° to its shortest bond (to Fe)", "isotope": "69Ga", "quadrupole_coupling_size_MHz": 14.2, "highest_NQR_line_MHz": 7.83}}}, "structure": {"cell": {"a": 4.202, "b": 9.435, "c": 12.405}, "sites": [["Y", "2a", 0, 0, 0], ["Y", "4i", 0, 0, 0.3074], ["Fe", "4h", 0, 0.1919, 0.5], ["Ga", "2d", 0.5, 0, 0.5], ["Ga", "8l", 0, 0.2831, 0.1305], ["Ga", "8l", 0, 0.3635, 0.3454]], "relaxed_in": "r²SCAN", "starting_structure": "a calculated one from the Alexandria database"}, "ground_state": {"method": "r²SCAN", "program": "dft", "energy_above_hull_meV_per_atom": 33, "magnetic_order": "antiferromagnetic"}, "notes_on_the_results": {"notes": ["By Löwdin's projections, Ga1's p orbital along the axis of Vzz holds 0.96 electrons, and the two across it 0.73 each on average; Ga2's p orbital along the axis of Vzz holds 0.69 electrons, and the two across it 0.82 each on average; Ga3's p orbital along the axis of Vzz holds 0.74 electrons, and the two across it 0.80 each on average. These counts move charge from anions to cations, so they compare only between sites with like neighbours, and to about 0.03 electron. In our tests such counts followed large changes of a gradient, but not always those of about 10%.", "At Y1, Y2 and Fe, a coarser mesh of k-points may change the gradient by up to a quarter, or by 0.04 × 10²¹ V/m² where it is small.", "Where the asymmetry is near 1, Vzz's sign and axis say little."]}, "run_times": {"this_property": ["r²SCAN single point with electric field gradients, 2 runs (28 atoms, spin-polarised): 40 s (120 k-points) and 77 s (192 k-points) on 16 vCPUs.", "r²SCAN single point (28 atoms, 200 k-points, spin-polarised): 2.1 min on 16 vCPUs (AMD EPYC).", "Together these used 65 vCPU-minutes."]}}